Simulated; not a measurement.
{"formula": "Ca3MnP3", "space_group": "Imm2", "property": "relaxed structure and formation energy", "method": {"name": "r²SCAN", "program": "dft", "known_error": "On magnetic metals in our tests, it missed measured formation enthalpies by 0.08 eV per atom and volumes by 2% on average. Its competing phases and elements may have used any of our builds. Put on one zero, their energies agreed within 0.13 meV per atom in nine of ten, but about one magnetic run in fifty ended in another state."}, "notes": ["A learned potential took the relaxation's first steps, and DFT finished it. No distortion of lower symmetry was looked for, except any that an order of spins or orbitals brings, so the crystal may be unstable against one.", "The hull is built from a list of measured and predicted phases of these elements, in the same method. Most of those were relaxed by a learned potential and then loosely by DFT, which in a few left the potential's cell as it was.", "In our tests the cohesive energies of 22 transition metals missed by 0.4 eV per atom on average, and a compound carries its elements' errors in proportion.", "The states at the Fermi level are averaged over about 0.1 eV.", "A label such as Ca1 counts that element's sites, in the structure's order.", "Our list of phases has no other structure of this formula, so none was compared.", "r²SCAN can give a metal moments that are too large, or that the real one lacks, and can choose the wrong order."], "values": {"formation_energy_eV_per_atom": -1.121, "energy_above_hull_meV_per_atom": 89, "cohesive_energy_eV_per_atom": 3.93, "band_gap_eV": 0.0, "states_at_fermi_level_per_eV_per_atom": 0.26, "unenhanced_sommerfeld_coefficient_mJ_per_K2_per_mol_of_atoms": 0.6, "density_g_per_cm3": 2.75, "volume_Å3_per_atom": 23.16, "magnetic_order": "ferromagnetic", "kind_of_order_is_decided_in_this_method": true, "net_moment_μB_per_formula_unit": 4.0, "dimensions_of_bonding": 3, "is_polar": true, "nearest_neighbours_Å": {"Mn–P": 2.36, "Ca–P": 2.82}, "neighbours": {"Ca1": "6 P (1 at 2.82, 4 at 2.94 and 1 at 3.23 Å) and 2 Mn at 2.97 Å [CaP₆ octahedron, uneven bonds, angles 76 to 104°]", "Ca2": "6 P at 2.88 to 3.32 Å and 1 Mn at 3.04 Å [CaP₆ octahedron, uneven bonds, angles 71 to 99°]", "Mn": "4 P (2 at 2.36 and 2 at 2.38 Å) and 4 Ca (2 at 2.97 and 2 at 3.04 Å) [MnP₄ tetrahedron, angles 106 to 124°]", "P1": "2 Mn at 2.38 Å (124° apart) and 6 Ca (1 at 2.82, 1 at 3.23 and 4 at 3.32 Å)", "P2": "1 Mn at 2.36 Å and 6 Ca at 2.88 to 3.17 Å"}, "shortest_distances_of_other_pairs_Å": {"Ca–Ca": 3.93}, "lowest_mixture_of_other_formulas": [{"formula": "Ca14MnP11", "space_group": "Iba2", "share_of_atoms": 0.531, "formation_energy_eV_per_atom": -1.315, "structure_is_from": "the Materials Project"}, {"formula": "CaMn2P2", "space_group": "P-3m1", "share_of_atoms": 0.306, "formation_energy_eV_per_atom": -0.989, "structure_is_from": "the Materials Project"}, {"formula": "CaP", "space_group": "P-62m", "share_of_atoms": 0.163, "formation_energy_eV_per_atom": -1.283, "structure_is_from": "the Materials Project"}], "energy_above_that_mixture_meV_per_atom": 89}, "structure": {"cell": {"a": 4.204, "b": 12.749, "c": 6.049}, "sites": [["Ca", "2a", 0, 0, 0], ["Ca", "4d", 0, 0.3049, 0.1362], ["Mn", "2b", 0, 0.5, 0.8473], ["P", "2a", 0, 0, 0.5331], ["P", "4d", 0, 0.3488, 0.6211]], "relaxed_in": "r²SCAN", "before_relaxation": {"source": "a calculated one from the Open Quantum Materials Database", "space_group": "Imm2", "cell": {"a": 4.209, "b": 12.744, "c": 6.019}, "sites": [["Ca", "2a", 0, 0, 0], ["Ca", "4d", 0, 0.3043, 0.1419], ["Mn", "2b", 0, 0.5, 0.8519], ["P", "2a", 0, 0, 0.5292], ["P", "4d", 0, 0.3499, 0.6279]]}}, "notes_on_the_results": {"notes": ["Through its 6 P, Ca1 shares faces with 2 Mn, edges with 12 Ca, and corners with 6 Ca (Ca–P–Ca 167 to 180°) and 2 Mn. Through its 6 P, Ca2 shares a face with 1 Mn, edges with 12 Ca, and corners with 6 Ca (Ca–P–Ca 158 to 167°) and 5 Mn. Through its 4 P, Mn shares faces with 4 Ca, and corners with 12 Ca and 2 Mn (Mn–P–Mn 124°).", "The formation energy is relative to fcc Ca, antiferromagnetic δ-Mn (lower in r²SCAN than its usual form) and black P (measured enthalpies usually start from red P or else from white P, which lies higher).", "Its electrons could fill whole bands, but these overlap the next by at least 1.61 eV."]}, "run_times": {"relaxation_and_ground_state": ["The learned potential PET-OMat, first guess at the structure, which DFT may not use (7 atoms): 9 s on 4 vCPUs (AMD EPYC).", "r²SCAN single point, 4 runs (7 atoms, spin-polarised): from 9 s (64 k-points) to 27 s (400 k-points, light settings) on 4 vCPUs (AMD EPYC), summing to 85 s.", "r²SCAN single point, 11 runs (spin-polarised): from 9 s (7 atoms, 480 k-points, light settings) to 61 s (28 atoms, 144 k-points) on 16 vCPUs, summing to 4.1 min.", "r²SCAN relaxation, 3 runs (spin-polarised): from 13 s (7 atoms, 243 k-points, 5 steps) to 82 s (28 atoms, 144 k-points, 4 steps) on 16 vCPUs (AMD EPYC), summing to 2.1 min.", "r²SCAN single point with band energies, 2 runs (7 atoms, 576 k-points, spin-polarised): 21 s (bands at 210 k-points) and 21 s (bands at 18 k-points) on 16 vCPUs (AMD EPYC).", "Together these used 1.9 vCPU-hours."]}}